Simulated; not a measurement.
{"formula": "LiTaS2", "space_group": "P6_3/mmc", "property": "band gap", "method": {"name": "HSE06, without phonons or spin–orbit coupling, but for the values that name the coupling", "program": "dft", "known_error": "In our tests on 150 semiconductors to which it gave 1 to 4 eV, HSE06 missed the measured gap by 0.3 eV on average, and was up to about 1 eV too narrow in ionic ones."}, "notes": ["HSE06's band edges were sought on its k-mesh, at points where the ground state's bands lie at or near their edges, and where its own levels pointed to a narrower gap. So a place that symmetry doesn't fix is usually taken from those bands, and is only rough.", "The change that spin–orbit coupling makes to the gap is from HSE06 made self-consistent with it.", "Coordinates of k are in the reciprocal axes of the conventional cell."], "structure": {"cell": {"a": 3.348, "c": 12.914}, "sites": [["Li", "2a", 0, 0, 0], ["Ta", "2b", 0, 0, 0.25], ["S", "4f", "1/3", "2/3", 0.1283]], "relaxed_in": "r²SCAN", "starting_structure": "a calculated one from the Materials Project"}, "values": {"band_gap_eV": 1.14, "gap_type": "indirect", "valence_top_at": "Γ", "conduction_bottom_at": "near k = (0.17, 0.17, 0)", "least_direct_gap_eV": 2.13, "least_direct_gap_at": "near k = (0.08, 0, 0)", "band_gap_with_spin_orbit_eV": 1.12, "least_direct_gap_with_spin_orbit_eV": 2.03}, "ground_state": {"method": "r²SCAN", "program": "dft", "energy_above_hull_meV_per_atom": 0, "band_gap_eV": 0.86, "band_gap_with_spin_orbit_eV": 0.84, "magnetic_order": "none"}, "run_times": {"this_property": ["HSE06 single point with band energies, 2 runs (8 atoms): 5 s (50 k-points, bands at 2 k-points) and 16 s (192 k-points, bands at 8 k-points) on 16 vCPUs.", "HSE06 single point (8 atoms, 192 k-points): 11 s on 16 vCPUs (AMD EPYC).", "HSE06+SOC single point with band energies (8 atoms, 50 k-points, bands at 2 k-points): 31 s on 16 vCPUs (AMD EPYC).", "Together these used 17 vCPU-minutes."]}}